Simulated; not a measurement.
{"formula": "CsYBe2Br8", "space_group": "R-3", "property": "band gap", "method": {"name": "HSE06, without phonons or spin–orbit coupling, but for the values that name the coupling", "program": "dft"}, "notes": ["HSE06's band edges were sought on its k-mesh, at points where the ground state's bands lie at or near their edges, and where its own levels pointed to a narrower gap. So a place that symmetry doesn't fix is usually taken from those bands, and is only rough.", "The change that spin–orbit coupling makes to the gap is from HSE06 made self-consistent with it.", "Coordinates of k are in the reciprocal axes of the conventional cell."], "caution": "The crystal's structure or ground state is in some doubt; see the notes after the results.", "structure": {"cell": {"a": 6.561, "c": 28.658}, "sites": [["Cs", "3a", 0, 0, 0], ["Y", "3b", 0, 0, 0.5], ["Be", "6c", 0, 0, 0.2509], ["Br", "6c", 0, 0, 0.3238], ["Br", "18f", -0.0077, 0.3148, 0.2236]], "relaxed_in": "r²SCAN+rVV10", "starting_structure": "a calculated one from the Alexandria database"}, "values": {"band_gap_eV": 4.41, "gap_type": "indirect", "valence_top_at": "near k = (0.33, 0.35, 0.26)", "conduction_bottom_at": "zone-boundary point k = (0, 0.5, 1)", "least_direct_gap_eV": 4.45, "least_direct_gap_at": "near k = (0.63, −0.35, 0.2)", "band_gap_with_spin_orbit_eV": 4.28, "valence_top_with_spin_orbit_at": "Γ", "least_direct_gap_with_spin_orbit_eV": 4.42}, "ground_state": {"method": "r²SCAN+rVV10", "program": "dft", "energy_above_hull_meV_per_atom": 30, "band_gap_eV": 3.63, "magnetic_order": "none"}, "notes_on_the_results": {"notes": ["The remaining notes are on the crystal's structure and ground state.", "The crystal's relaxation moved far from the starting structure."], "on_the_method": {"known_error": "In our tests on ten ionic halides to which it gave 4 to 6 eV, HSE06 was 1.1 to 2.6 eV narrower than the measured band gap."}}, "run_times": {"this_property": ["HSE06 single point with band energies (12 atoms, 25 k-points, bands at 6 k-points): 12 s on 16 vCPUs (AMD EPYC).", "r²SCAN+SOC single point with band energies (12 atoms, 25 k-points, with a search for the band edges over many further k-points): 10 s on 16 vCPUs (Intel Xeon).", "HSE06+SOC single point with band energies (12 atoms, 25 k-points, bands at 3 k-points): 2.2 min on 16 vCPUs (Intel Xeon).", "r²SCAN single point, 2 runs (12 atoms): 11 s (32 k-points) and 22 s (108 k-points) on 4 vCPUs (Intel Xeon).", "r²SCAN single point with band energies, 2 runs (12 atoms, 32 k-points): 8 s (bands at 51 k-points) and 8 s (bands at 66 k-points) on 16 vCPUs (Intel Xeon).", "r²SCAN single point with band energies (12 atoms, 32 k-points, bands at 45 k-points): 24 s on 4 vCPUs (Intel Xeon).", "Together these used 50 vCPU-minutes."]}}